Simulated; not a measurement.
{"formula": "Ba2BiIrO6", "space_group": "P-1", "property": "surface energy and band edges", "of": {"face": "(1 1 1)", "termination": "half a plane of Bi, with Ba at 1.19 Å beneath it as cut"}, "method": {"name": "r²SCAN on a slab, with HSE06 for the band edges that are marked so", "program": "dft", "known_error": "Magnets with a gap are untested, and on ten faces of other crystals ionisation energies were on average 0.8 eV too low in r²SCAN and 0.4 eV off in HSE06, and up to 1.7 and 1.1 too low."}, "notes": ["The slab was started in the crystal's magnetic order, and no other was tried at the face.", "The moments are sizes, for each element's outermost atoms, however deep those lie. Each is within a sphere whose radius is about 0.4 of its atom's shortest bond, so a change in that bond at the face changes the value by that alone.", "The cut leaves half of one plane on each side, and a face that ends in a whole plane can have very different values.", "The cut breaks 19.0 Ba–O (2.95 to 2.99 Å) and 9.5 Bi–O (2.30 Å) bonds per nm², for the two new faces together.", "The slab's atoms weren't shaken in DFT, so any distortion that orders the orbitals at the face may have been missed. In our tests with a U on six faces whose ions have a choice of orbitals, shaking lowered two surface energies, by 12 and 23%.", "The slab is bare and stoichiometric. A learned potential (PET-OMat) chose its cut and starting positions, from which r²SCAN relaxed it, with its middle held. A reconstruction may have been missed.", "The remaining notes are on the crystal's structure and ground state.", "The crystal's structure is within 0.1 Å of space group R-3.", "The magnetic orders were compared without spin–orbit coupling, which is strong on Ir, and can change which is lowest.", "r²SCAN can choose the wrong magnetic order, or give one to a crystal that really has none."], "caution": "The crystal's structure or ground state is in some doubt; see the notes after the results.", "values": {"surface_energy_J_per_m2": 0.61, "ionisation_energy_eV": 3.05, "electron_affinity_eV": 2.93, "ionisation_energy_hse06_eV": 3.78, "electron_affinity_hse06_eV": 2.55, "gap_at_face_eV": 0.12, "tensile_surface_stress_averaged_over_directions_N_per_m": 1.7, "outer_atoms_move_out_from_slab_middle_A": {"Bi": -0.14}, "moment_within_spheres_of_topmost_atoms_μB": {"Ir": 0.74}, "their_moment_within_spheres_in_the_crystal_μB": {"Ir": 0.85}}, "structure": {"cell": {"a": 5.953, "b": 5.959, "c": 5.962, "alpha": 60.95, "beta": 60.95, "gamma": 60.96}, "sites": [["Ba", "2i", 0.2514, 0.2514, 0.2515], ["Bi", "1a", 0, 0, 0], ["Ir", "1h", 0.5, 0.5, 0.5], ["O", "2i", 0.2287, 0.3105, 0.7301], ["O", "2i", 0.265, 0.7761, 0.687], ["O", "2i", 0.3132, 0.7272, 0.2241]], "relaxed_in": "r²SCAN", "starting_structure": "a calculated one from the Materials Project", "slab": {"atoms": 100, "thickness_A": 24.1, "surface_cell": {"a": 6.05, "b": 10.46, "gamma": 90.0}}}, "ground_state": {"method": "r²SCAN", "program": "dft", "energy_above_hull_meV_per_atom": 20, "magnetic_order": "antiferromagnetic"}, "notes_on_the_results": {"notes": ["The values leave out spin–orbit coupling, which takes the crystal's gap from 0.12 to 0.13 eV, and can move both band edges.", "The remaining notes are on the crystal's structure and ground state.", "Without a U, the gap in r²SCAN of a compound with moments on an open d shell can be several times too narrow."]}, "run_times": {"this_property": ["The learned potential PET-OMat, first guess at the structure, which DFT may not use (20 atoms): 11 s on 4 vCPUs (AMD EPYC).", "The learned potential PET-OMat, screening and relaxations of candidate slabs, 4 runs: from 69 s (at most 96 atoms, 1 face) to 6.5 min (at most 96 atoms, 11 faces) on 16 vCPUs, summing to 15 min.", "r²SCAN relaxation in a fixed cell, 2 runs (12 k-points, spin-polarised, cell with vacuum): 9 s (60 atoms, 10 steps) and 18 s (80 atoms, 11 steps) on one H100 GPU.", "r²SCAN single point, 3 runs (spin-polarised): from 53 s (60 atoms, 15 k-points, cell with vacuum) to 2.7 min (40 atoms, 60 k-points) on 16 vCPUs, summing to 6.1 min.", "r²SCAN single point (20 atoms, 105 k-points, spin-polarised): 4 s on one H100 GPU.", "r²SCAN relaxation in a fixed cell, 5 runs (spin-polarised, cell with vacuum): from 3.4 min (60 atoms, 8 k-points, 10 steps) to 47 min (100 atoms, 24 k-points, 23 steps) on 16 vCPUs (AMD EPYC), summing to 77 min.", "r²SCAN single point, 11 runs (spin-polarised): from 36 s (20 atoms, 120 k-points) to 22 min (100 atoms, 45 k-points, cell with vacuum) on 16 vCPUs (AMD EPYC), summing to 71 min.", "r²SCAN single point with band energies, 5 runs (spin-polarised): from 11 s (20 atoms, 24 k-points, bands at 1 k-point) to 21 min (100 atoms, 45 k-points, bands at 17 k-points, cell with vacuum) on 16 vCPUs (AMD EPYC), summing to 41 min.", "HSE06 single point with band energies (20 atoms, 24 k-points, bands at 7 k-points, spin-polarised): 1.8 min on 16 vCPUs (AMD EPYC).", "HSE06 single point, 3 runs (spin-polarised, cell with vacuum): from 7.3 min (60 atoms, 6 k-points) to 15 min (60 atoms, 8 k-points) on 16 vCPUs (AMD EPYC), summing to 35 min.", "Together these used 66 vCPU-hours and 32 s of an H100.", "These runs were for 3 cuts of its faces together."]}}